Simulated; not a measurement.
{"formula": "FePd5Al2", "space_group": "Pbam", "property": "electric field gradients and quadrupole couplings", "method": {"name": "r²SCAN", "program": "our DFT code", "known_error": "In our tests on 74 crystals, none a known magnet or with a U, 83 quadrupole couplings lay typically 10% from the measured ones, but small ones can be far off, and in four salts with nearly degenerate d orbitals Fe's Mössbauer splittings were mostly 1.6 to 3 times too large."}, "notes": ["The gradients are for atoms at rest. Vzz is the tensor's principal value of largest size. A coupling is the size of eQVzz/h, for the isotope's tabulated quadrupole moment Q (Stone, IAEA, INDC(NDS)-0833, 2021). A site's number counts its element's sites in the structure's order.", "The gradients are those of the magnetic state, whose order, uneven filling of the orbitals or slight distortion can give a site a gradient or an asymmetry that the structure's symmetry forbids. Where it makes a site's atoms differ, the largest is given. An NQR line leaves out the hyperfine field of that order, which would split it.", "The remaining notes are on the crystal's structure and ground state.", "r²SCAN puts the magnetic metals Cr, Fe and Co too low in energy beside many of their compounds, so one that has been made can seem unstable, most of all where that element is among its competing phases.", "r²SCAN can give a metal moments that are too large, or that the real one lacks, and can choose the wrong order."], "caution": "Some of these results are doubtful; see the notes after them.", "values": {"sites": {"Fe": {"Vzz_1e21_V_per_m2": 2.53, "asymmetry": 0.86}, "Pd1": {"Vzz_1e21_V_per_m2": -6.55, "asymmetry": 0.33, "isotope": "105Pd", "quadrupole_coupling_size_MHz": 105, "highest_NQR_line_MHz": 30.7}, "Pd2": {"Vzz_1e21_V_per_m2": -5.86, "asymmetry": 0.21, "isotope": "105Pd", "quadrupole_coupling_size_MHz": 93.5, "highest_NQR_line_MHz": 27.8}, "Pd3": {"Vzz_1e21_V_per_m2": -3.74, "asymmetry": 0.05, "isotope": "105Pd", "quadrupole_coupling_size_MHz": 59.6, "highest_NQR_line_MHz": 17.9}, "Al": {"Vzz_1e21_V_per_m2": 0.67, "asymmetry": 0.2, "Vzz_axis": "at 86° to its shortest bond (to Pd)", "isotope": "27Al", "quadrupole_coupling_size_MHz": 2.39, "highest_NQR_line_MHz": 0.712}}}, "structure": {"cell": {"a": 5.38, "b": 10.604, "c": 4.001}, "sites": [["Fe", "2a", 0, 0, 0], ["Pd", "2c", 0, 0.5, 0], ["Pd", "4g", 0.0806, 0.2366, 0], ["Pd", "4h", 0.1976, 0.8897, 0.5], ["Al", "4h", 0.1802, 0.6382, 0.5]], "relaxed_in": "r²SCAN", "starting_structure": "a calculated one from the Alexandria database"}, "ground_state": {"method": "r²SCAN", "program": "our DFT code", "energy_above_hull_meV_per_atom": 46, "magnetic_order": "ferromagnetic"}, "notes_on_the_results": {"notes": ["By Löwdin's projections, Al's p orbital along the axis of Vzz holds 0.73 electrons, and the two across it 0.73 each on average. These counts move charge from anions to cations, so they compare only between sites with like neighbours, and to about 0.03 electron. In our tests an imbalance of under 0.2 electron followed the gradient poorly.", "The gradient at Pd1, Pd2 and Pd3 is what is left of large parts that cancel. In our repeats of gradients over 0.3 × 10²¹ V/m² that passed our other checks, our DFT code's and VASP's sizes differed by over a quarter at 3 of 36 sites of Pd and 12 of 55 of Pt.", "At Fe, Pd1, Pd2 and Pd3, a coarser mesh of k-points may change the gradient by up to a quarter, or by 0.04 × 10²¹ V/m² where it is small.", "Where the asymmetry is near 1, Vzz's sign and axis say little."]}, "run_times": {"this_property": ["Our DFT code, r²SCAN single point with electric field gradients, 2 runs (16 atoms, spin-polarised): 72 s (378 k-points) and 2.8 min (768 k-points) on 16 vCPUs (Intel Xeon).", "Our DFT code, r²SCAN single point (16 atoms, 384 k-points, spin-polarised): 93 s on 16 vCPUs (Intel Xeon).", "Together these used 89 vCPU-minutes."]}}